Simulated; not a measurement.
{"formula": "ScTaPt2Sn2", "space_group": "Pmn2_1", "property": "spontaneous polarisation and its reversal", "method": {"name": "r²SCAN, with a search for a non-polar structure from which the Berry phase could be followed, at 0 K", "program": "The DFT code, with our own scripts for that search", "known_error": "The error of these figures isn't known, since our tests against measurement counted no such run."}, "notes": ["Of six far references that were found, DFT was given only the two that a learned potential, PET-OMat, chose after relaxing each itself. No value here is the potential's.", "References were sought only in the crystal's primitive cell. An antipolar order that needs a larger cell wasn't tried, and could lie far lower, even below the crystal.", "The search can miss a real ferroelectric, as in our tests it did NaNO₂, which reverses by turning its groups.", "The values leave out spin–orbit coupling.", "The remaining notes are on the crystal's structure and ground state.", "In an intermetallic compound, boride, carbide or silicide of a transition metal, the gap in r²SCAN can be too wide as well as too narrow."], "caution": "Some of these results are doubtful; see the notes after them.", "structure": {"cell": {"a": 4.445, "b": 8.907, "c": 6.295}, "sites": [["Sc", "2a", 0, 0.1225, 0], ["Ta", "2a", 0, 0.6249, 0.0096], ["Pt", "2a", 0, 0.386, 0.2687], ["Pt", "2a", 0, 0.8635, 0.243], ["Sn", "2a", 0, 0.1218, 0.4953], ["Sn", "2a", 0, 0.6303, 0.5165]], "relaxed_in": "r²SCAN", "starting_structure": "a calculated one from the Open Quantum Materials Database"}, "values": {"spontaneous_polarisation_μC_per_cm2": null, "switching_barrier_upper_bound_meV_per_atom": null, "polar_well_depth_upper_bound_meV_per_atom": null, "ideal_switching_field_upper_bound_MV_per_cm": null}, "ground_state": {"method": "r²SCAN", "program": "dft", "energy_above_hull_meV_per_atom": 14, "magnetic_order": "none"}, "notes_on_the_results": {"notes": ["This run failed a check, so its figures are only in these notes, as calculated, and aren't given as values. The non-polar structure that was found is so distant that, without a firm path to it, it says little of the polar well.", "No polarisation or barrier is given. The reference is a non-polar structure halfway to the reversed crystal, but it has no gap, or one under 0.15 eV, in r²SCAN (whose gaps are usually too narrow). Each atom is taken straight to a nearby place of its kind in the reversed copy, so routes on which a group turns far, and most on which layers slide, aren't tried.", "Relaxed with its symmetry held, the reference has space group Pmmn, and came out 503 meV per atom above the crystal.", "With its own axes and origin (choice 2), it has a = 4.862 Å, b = 5.34 Å and c = 8.969 Å, with Sc at 2a (0.25, 0.25, 0.2021), Ta at 2a (0.25, 0.25, 0.5528), Pt at 2a (0.25, 0.25, 0.8688), Pt at 2b (0.25, 0.75, 0.3119), Sn at 2b (0.25, 0.75, 0.0033) and Sn at 2b (0.25, 0.75, 0.6207).", "The reference lies so high that it says little of how firmly the crystal is polar, and no depth is given for the polar well.", "The search found only far references, which take a large shear, or a shift of over 1.2 Å for some atom or 0.56 Å as a root mean square. A real crystal may well not switch by so long a route.", "The remaining notes are on the crystal's structure and ground state.", "The crystal lies 14 meV per atom above another structure of this formula, one from our own calculations in space group I-42d."]}, "run_times": {"this_property": ["The learned potential PET-OMat, screening of polarisation-switching paths (12 atoms, 6 paths): 30 s on 4 vCPUs (Intel Xeon).", "r²SCAN relaxation, 4 runs (12 atoms): from 15 s (150 k-points, 6 steps) to 45 s (80 k-points, 19 steps) on 16 vCPUs, summing to 97 s.", "r²SCAN single point, 2 runs (12 atoms): 13 s (392 k-points) and 32 s (384 k-points) on 16 vCPUs (AMD EPYC).", "Together these used 40 vCPU-minutes."]}}